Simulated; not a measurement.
{"formula": "HfO2", "space_group": "Pnma", "property": "large polarons", "method": {"name": "r²SCAN, by Fröhlich's model and Feynman's solution of it, from the band masses, the Born charges and the vibrations at Γ", "program": "dft", "known_error": "In our tests on six simple semiconductors and halides, the electrons' coupling lay within 20% of the value that follows from measurements in five (listed by Devreese, arXiv:cond-mat/0004497) and was half of it in CuCl (whose measured phonon we took from memory), and holes, edges of d or f bands and compounds of Pb, Bi or Po weren't tested."}, "notes": ["Spin–orbit coupling is left out. Where an edge is made of the levels of Hf, other than s levels, it can change that carrier's mass severalfold, and the other values change with the mass.", "Masses are in electron masses, at the polar phonons' energy from each band edge, and α is the Fröhlich coupling. The model leaves out short-range forces, which can trap a carrier whatever its α.", "The remaining notes are on the crystal's structure and ground state.", "The gap in r²SCAN is typically 20 to 30% too narrow, by our tests."], "structure": {"cell": {"a": 5.541, "b": 3.317, "c": 6.468}, "sites": [["Hf", "4c", 0.2479, 0.25, 0.109], ["O", "4c", 0.3602, 0.25, 0.4244], ["O", "4c", 0.4775, 0.25, 0.8404]], "relaxed_in": "r²SCAN", "starting_structure": "a calculated one from the Materials Project"}, "values": {"electron_frohlich_coupling": 2.09, "electron_polaron_binding_meV": 152, "electron_polaron_mass_m_e": 1.4, "hole_frohlich_coupling": 3.12, "hole_polaron_binding_meV": 230, "hole_polaron_mass_m_e": null, "mean_longitudinal_polar_phonon_meV": 71}, "ground_state": {"method": "r²SCAN", "program": "dft", "energy_above_hull_meV_per_atom": 116, "magnetic_order": "none"}, "notes_on_the_results": {"notes": ["ε∞ is 5.32 and ε₀ is 26.3, and 1/ε∞ − 1/ε₀, as a mean over directions, is 0.150. The longitudinal polar modes that screen most lie between 50 and 85 meV.", "Electrons, at Γ: the conductivity mass is 0.89, and α uses ⟨√m⟩² = 0.98. Summed over the polar modes, α is 2.09, and with a mean phonon of 71 meV the length √(ħ/2mω) is 7.4 Å. The polaron is bound by 152 meV, and its mass is 1.4. By direction and band, the masses run from about 0.63 to 2.2 or more, so one mass stands for them only roughly.", "Holes, at Γ: the conductivity mass is 1.8, and α uses ⟨√m⟩² = 2.2. Summed over the polar modes, α is 3.12, and with a mean phonon of 71 meV the length √(ħ/2mω) is 5.0 Å. The polaron is bound by 230 meV, and its mass is 3.6. By direction and band, the masses run from about 0.61 to 6.9 or more, so one mass stands for them only roughly. So heavy a carrier, with so short a length, may really be a small polaron, which this model doesn't describe. The band is no ellipsoid, and by a rough estimate its warping could change the polaron's mass by over a fifth. So the polaron's mass counts as no value.", "Each band within 0.12 eV of an edge is calculated out to 0.4 Å⁻¹ from it, and interpolated smoothly between the calculated directions. The conductivity mass is from the carriers' mean squared speed in those bands, by Boltzmann's weights. Their kT is set to two fifths of the phonons' energy, so that a parabolic band's current would be carried at that energy.", "For the coupling and the range of masses, a band is taken as a parabola in each direction, which understates α and the polaron's mass where it flattens further out. Where it doesn't reach the phonons' energy, the parabola is fitted where it comes nearest to that, and is rough. In the coupling, a split-off band counts by its Boltzmann factor at 300 K, or is left out if it's over 0.04 eV away and flat in some direction. A polaron's mass is the conductivity mass times the factor that Feynman's whole solution gives for the ellipsoid that best fits its band.", "The remaining notes are on the crystal's structure and ground state.", "The crystal lies 116 meV per atom above another structure of this formula, a measured one (COD 1528988) in space group P2_1/c."]}, "run_times": {"this_property": ["r²SCAN DFPT Γ-point phonons, permittivity and Born charges with their ground state (12 atoms, 72 k-points, further k-points of its own for the field's response): 21 s on 16 vCPUs (AMD EPYC).", "r²SCAN single point with band energies (12 atoms, 72 k-points, bands at 56 k-points): 10 s on 4 vCPUs (AMD EPYC).", "Together these used 6.3 vCPU-minutes."]}}